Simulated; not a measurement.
{"formula": "Bi2Mo3O12", "space_group": "P2_1/c", "property": "an insulator's quasiparticle gap, as photoemission measures it", "method": {"name": "G₀W₀, starting from the crystal as relaxed in r²SCAN", "program": "dft", "settings": {"start": "PBE"}, "as_run": ["G₀W₀ from PBE, by the DFT code, on the structure that r²SCAN relaxed in the DFT code, with the screening's full dependence on frequency and without spin–orbit coupling or phonons."], "by_quantity": ["band gap, least direct gap: G₀W₀ from PBE"], "in_general": "One step of many-body perturbation theory corrects a starting functional's band edges for screened exchange and correlation. Excitons, phonons and spin–orbit coupling, which usually lower absorption edges, are left out. Started from r²SCAN it averaged 0.1 eV above 24 simple solids' measured gaps, and started from HSE06 0.3, scattering by 0.2. From r²SCAN, shallow filled d levels left gaps too narrow, by 1.4 eV in CuCl and 0.5 in ZnO, probably partly because our basis is incomplete. The DFT code calculates the quasiparticle levels. Our own scripts extrapolate them in plane waves and k-points, interpolate the corrections onto the crystal's denser bands, and for heavy atoms may estimate spin–orbit coupling from its effect in r²SCAN.", "caveats": ["One step of GW depends on its start. From PBE it usually leaves gaps too narrow, most with shallow filled d levels, or where it more than doubles PBE's gap."]}, "notes": ["G₀W₀ from PBE, by the DFT code, on the structure that r²SCAN relaxed in the DFT code, with the screening's full dependence on frequency and without spin–orbit coupling or phonons."], "caution": "Some of these results are doubtful; see the notes after them.", "structure": {"cell": {"a": 7.709, "b": 11.463, "c": 11.951, "beta": 114.61}, "sites": [["Bi", "4e", 0.09, 0.1294, 0.4181], ["Bi", "4e", 0.2634, 0.6329, 0.7562], ["Mo", "4e", 0.0435, 0.6139, 0.4191], ["Mo", "4e", 0.2601, 0.1321, 0.8006], ["Mo", "4e", 0.4241, 0.6501, 0.1073], ["O", "4e", 0.0444, 0.2087, 0.8007], ["O", "4e", 0.0606, 0.0542, 0.2394], ["O", "4e", 0.1276, 0.2108, 0.0783], ["O", "4e", 0.1345, 0.5493, 0.5777], ["O", "4e", 0.1564, 0.0584, 0.6603], ["O", "4e", 0.2219, 0.6962, 0.1489], ["O", "4e", 0.2319, 0.7043, 0.4328], ["O", "4e", 0.2962, 0.5606, 0.9791], ["O", "4e", 0.3035, 0.0289, 0.9111], ["O", "4e", 0.3754, 0.2069, 0.4284], ["O", "4e", 0.4568, 0.0503, 0.2799], ["O", "4e", 0.4881, 0.185, 0.7973]], "relaxed_in": "r²SCAN", "starting_structure": "a calculated one from the Materials Project"}, "values": {"band_gap_by_G₀W₀_from_PBE_in_eV": 4.1, "least_direct_gap_by_G₀W₀_from_PBE_in_eV": 4.12, "excess_of_the_least_direct_gap_over_the_band_gap_by_G₀W₀_from_PBE_in_eV": 0.02}, "notes_on_the_results": {"notes": ["Band gap by G₀W₀: 4.10 eV, indirect, from a point near k = (0.17, 0, 0.33) to Γ. At their nearest, the two edges' k-points lie 0.29 Å⁻¹ apart. The least direct gap is 4.12 eV, at a point near k = (0.05, 0.06, 0.37). Other k-points, in another valley or along a flat band, lie so near an edge in energy that whether the gap is direct is too close to tell. Taken at face value, the conduction band is 0.01 eV higher at the zone-boundary point k = (0, 0, 0.5) than at Γ. Here k is in the reciprocal axes of the conventional cell.", "In PBE, G₀W₀'s two edge states lie 2.63 eV apart. With bare exact exchange in place of PBE's exchange and correlation they would lie 11.4 eV apart, so screening takes back 7.3 eV. The quasiparticles' weights Z are 0.75 at the top and 0.77 at the bottom.", "Convergence: 6 k-points, with the screening and the empty bands cut off at 100 eV, give an unconverged 3.91 eV. Extrapolating the mesh, from 2 and 6 points, changes that by −0.01 eV. Extrapolating the basis, by runs with harder PAW files and cutoffs of up to 260 eV on a coarser mesh, and by a remainder that is fitted to higher cutoffs in small cells, changes it by +0.19 eV. An edge lies between the mesh's points, where the correction is interpolated. The numerical error is about ±0.07 eV, mostly from the basis.", "Spin–orbit coupling narrows r²SCAN's gap by 0.19 eV."], "on_the_method": {"caveats": ["An edge lies between the mesh's points, where the correction is interpolated. The numerical error is about ±0.07 eV, mostly from the basis."], "uncertainty_of_the_calculation": {"band gap": "0.07 eV"}}}, "run_times": {"this_calculation": ["G₀W₀@PBE quasiparticle energies with their ground state, 3 runs (68 atoms): from 3.9 min (1 k-point, 2,468 bands, 100 eV screening cutoff) to 13 min (2 k-points, 2,468 bands, 100 eV screening cutoff) on 16 vCPUs, summing to 27 min.", "G₀W₀@PBE quasiparticle energies with their ground state, 3 runs (68 atoms): from 23 min (1 k-point, 4,941 bands, 165 eV screening cutoff) to 58 min (1 k-point, 9,461 bands, 260 eV screening cutoff) on 60 vCPUs (AMD EPYC), summing to 1.8 h.", "r²SCAN single point with band energies, 2 runs (68 atoms, 12 k-points): 22 s (bands at 5 k-points) and 31 s (bands at 2 k-points) on 16 vCPUs (Intel Xeon).", "r²SCAN+SOC single point with band energies (68 atoms, 12 k-points, with a search for the band edges over many further k-points): 2.8 min on 16 vCPUs (AMD EPYC).", "Together these used 118 vCPU-hours."]}}